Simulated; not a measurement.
{"material": "TaIr₃ on Si(001)", "family": "metallic compounds on silicon and germanium", "design": {"semiconductor": "Si", "face": "(001)", "contact": "TaIr3"}, "name": "TaIr₃ on Si(001)", "semiconductor": "Si", "semiconductor_face": "(001)", "contact": "TaIr3", "contact_structure": "relaxed from COD 1538001", "contact_space_group": "Pm-3m", "spin": "none, so any magnetic order is left out", "terminating_element": null, "segregated_element": null, "method": "Periodic cells of alternating semiconductor and contact, each with two interfaces and its own orientation of the contact, which takes the strain. The learned potential PET-MAD chose each cell's endings and arrangement. Our DFT code then relaxed all but the semiconductor's middle in r²SCAN (PAW, 480 eV). A barrier joins r²SCAN's Fermi level to the bulk's HSE06 band edges through the electrostatic potential in that middle, with spin–orbit coupling in the valence edge. It and the interface energy are means of the cell's two interfaces. The interface energy is against the bulk semiconductor and the strained contact, whose strain energy is the learned potential's, at the chemical potentials given, and against the pure element for any added atoms. A relaxation has settled once its forces are under 0.12 eV/Å and the next step promises under 0.03 eV, or once they are under 0.35 eV/Å and two steps have gained under 0.03 eV.", "check_against_measurements": {"summary": "This method failed its comparison with measurements on such contacts. Against published barriers of 12 compound contacts on Si and Ge, half of them sputtered nitrides and most with one reading, it was 0.30 eV off (root mean square). The difference between two contacts was 0.36 eV off, which is worse than the 0.26 eV of predicting none, and had the right sign in only 7 of 18 pairs that differ by 0.2 eV or more. Three of the nitrides, including the worst miss, had an amorphous layer at the interface, which the calculation lacks, but it fails without them too. SiGe and interface energies are unchecked. So these values are this method's, and aren't known to be a real contact's.", "properties": {}}, "notes": ["every interface is clean and at 0 K; the search lets the outer 3 to 4 Å of each crystal mix, which for a reactive metal can take up most or all of the contact, as that may be only 11 Å thick", "the search is short and can miss the lowest arrangement, and the barriers have no image lowering or band bending", "the k-mesh is shifted to leave out the zone's centre, so states at a band's very edge aren't sampled; a negative barrier means that the Fermi level lies in the band, and its size is rough", "VASP supplied the band edges' small steps from the k-mesh to the true extrema, and the spin–orbit shift"], "caution": "Some of these results are doubtful; see the notes after them.", "electron_barrier_eV": 0.49, "hole_barrier_eV": 0.63, "hse06_band_gap_eV": 1.12, "interface_energy_J_per_m2": 0.03, "values_are": "means over the cells", "cells_without_a_result": 0, "barrier_standard_error_eV": 0.14, "barrier_standard_error_is": "from the 0.14 eV by which such a contact's cells usually scatter", "chemical_potentials_against_the_elements_eV": {"Si": 0.0, "Ta": -1.5, "Ir": -0.5}, "cells": [{"contact_face": "(100)", "contact_strains_percent": [-1.3, -1.3], "area_angstrom2": 59.2, "formula": "Ir49Si72Ta12", "electron_barrier_eV": 0.49, "hole_barrier_eV": 0.63, "interface_energy_J_per_m2": 0.03, "rough_electron_barriers_at_the_semiconductors_upper_and_lower_faces_from_the_field_in_its_middle_eV": [0.54, 0.43], "k_mesh": [4, 4, 1], "largest_force_eV_per_angstrom": 0.106, "relaxation_settled": true, "thickest_mixed_layer_angstrom": 2.0, "contact_atoms": 61, "contact_atoms_over_3.6_angstrom_from_the_semiconductors": 34, "structure_from_the_learned_potential": {"lattice_angstrom": [[7.693, 0.0, 0.0], [0.0, 7.693, 0.0], [-3.855, 1.805, 38.097]], "species": ["Ir", "Ir", "Ir", "Ir", "Ir", "Ir", "Ir", "Ir", "Si", "Si", "Si", "Si", "Si", "Si", "Ir", "Ir", "Ir", "Ir", "Ir", "Si", "Si", "Si", "Si", "Si", "Si", "Si", "Si", "Si", "Si", "Si", "Si", "Si", "Si", "Si", "Si", "Si", "Si", "Si", "Si", "Si", "Si", "Si", "Si", "Si", "Si", "Si", "Si", "Si", "Si", "Si", "Si", "Si", "Si", "Si", "Si", "Si", "Si", "Si", "Si", "Si", "Si", "Si", "Si", "Si", "Si", "Si", "Si", "Si", "Si", "Si", "Si", "Si", "Si", "Si", "Si", "Si", "Si", "Si", "Si", "Si", "Si", "Si", "Si", "Si", "Si", "Ir", "Ir", "Ir", "Ir", "Ir", "Ir", "Ir", "Ir", "Ta", "Ta", "Ta", "Ta", "Ir", "Ir", "Ir", "Ir", "Ir", "Ir", "Ir", "Ir", "Ir", "Ir", "Ir", "Ir", "Ta", "Ta", "Ta", "Ta", "Ir", "Ir", "Ir", "Ir", "Ir", "Ir", "Ir", "Ir", "Ir", "Ir", "Ir", "Ir", "Ta", "Ta", "Ta", "Ta", "Ir", "Ir", "Ir", "Ir"], "cartesian_positions_angstrom": [[1.932, 5.886, -14.76], [5.765, 5.885, -14.758], [7.696, 0.111, -14.756], [1.94, 2.025, -14.693], [5.758, 2.028, -14.671], [3.85, 0.118, -14.662], [7.696, 4.005, -14.648], [3.845, 3.948, -14.57], [0.01, 2.001, -13.298], [3.84, 2.042, -13.074], [5.77, 7.604, -13.027], [1.936, 7.597, -13.022], [5.72, 4.263, -12.922], [1.988, 4.29, -12.908], [7.695, 6.172, -12.669], [3.854, 5.896, -12.624], [0.011, 3.701, -11.72], [5.661, 1.652, -11.338], [2.041, 1.644, -11.332], [3.855, 0.079, -11.094], [7.697, 0.168, -11.075], [3.85, 5.405, -10.264], [3.85, 2.95, -10.241], [7.693, 5.608, -10.199], [7.698, 2.316, -9.877], [1.949, 5.754, -8.884], [5.746, 5.752, -8.881], [5.61, 1.944, -8.818], [2.093, 1.943, -8.815], [5.732, 7.674, -7.515], [1.963, 7.674, -7.514], [1.933, 3.88, -7.467], [5.767, 3.878, -7.465], [3.849, 3.852, -6.106], [3.847, -0.006, -6.112], [0.004, 3.841, -6.115], [0.001, 0.01, -6.165], [3.846, 5.77, -4.76], [3.846, 1.923, -4.76], [0.0, 5.77, -4.76], [0.0, 1.923, -4.76], [5.77, 1.923, -3.4], [5.77, 5.77, -3.4], [1.923, 1.923, -3.4], [1.923, 5.77, -3.4], [5.77, 3.846, -2.04], [5.77, 7.693, -2.04], [1.923, 3.846, -2.04], [1.923, 7.693, -2.04], [0.0, 0.0, -0.68], [0.0, 3.846, -0.68], [3.846, 0.0, -0.68], [3.846, 3.846, -0.68], [0.0, 1.923, 0.68], [0.0, 5.77, 0.68], [3.846, 1.923, 0.68], [3.846, 5.77, 0.68], [1.923, 5.77, 2.04], [1.923, 1.923, 2.04], [5.77, 5.77, 2.04], [5.77, 1.923, 2.04], [1.923, 7.693, 3.4], [1.923, 3.846, 3.4], [5.77, 7.693, 3.4], [5.77, 3.846, 3.4], [3.846, 3.846, 4.76], [3.846, 0.0, 4.76], [0.0, 3.846, 4.76], [0.0, 0.0, 4.76], [3.845, 5.769, 6.125], [3.845, 1.922, 6.125], [7.691, 5.769, 6.125], [7.691, 1.922, 6.125], [5.768, 1.917, 7.486], [1.921, 5.763, 7.486], [5.768, 5.763, 7.486], [1.921, 1.917, 7.486], [5.768, 7.685, 8.827], [1.921, 3.838, 8.827], [1.921, 7.685, 8.827], [5.768, 3.838, 8.827], [7.689, -0.002, 10.175], [3.842, -0.002, 10.175], [3.842, 3.845, 10.175], [7.689, 3.845, 10.175], [1.919, 7.687, 11.57], [5.766, 3.841, 11.57], [1.919, 3.841, 11.57], [5.766, 7.687, 11.57], [3.842, 1.92, 11.601], [7.688, 1.92, 11.601], [3.842, 5.766, 11.601], [7.688, 5.766, 11.601], [5.764, 1.921, 13.486], [1.917, 5.767, 13.486], [1.917, 1.921, 13.486], [5.763, 5.767, 13.486], [7.687, -0.004, 13.57], [3.841, -0.004, 13.569], [7.687, 3.843, 13.57], [3.841, 3.843, 13.57], [1.919, 7.689, 15.513], [1.918, 3.843, 15.514], [5.765, 7.689, 15.513], [5.765, 3.843, 15.514], [3.841, 5.768, 15.524], [3.841, 1.922, 15.523], [7.688, 5.767, 15.525], [7.688, 1.922, 15.524], [1.917, 5.769, 17.467], [1.918, 1.921, 17.466], [5.764, 5.77, 17.467], [5.763, 1.92, 17.466], [3.839, 0.0, 17.487], [3.839, 3.844, 17.492], [7.686, -0.001, 17.487], [7.685, 3.843, 17.494], [1.916, 7.689, 19.455], [1.919, 3.845, 19.456], [5.766, 7.689, 19.453], [5.763, 3.845, 19.456], [3.84, 5.771, 19.452], [3.841, 1.922, 19.459], [7.687, 5.77, 19.458], [7.688, 1.919, 19.453], [1.915, 5.757, 21.436], [1.911, 1.935, 21.407], [5.765, 5.757, 21.434], [5.769, 1.937, 21.406], [3.839, -0.02, 21.417], [3.836, 3.857, 21.434], [7.684, -0.014, 21.436], [7.688, 3.847, 21.433]]}, "structure_relaxed_in_r2scan": {"lattice_angstrom": [[7.693, 0.0, 0.0], [0.0, 7.693, 0.0], [-3.848, 1.783, 38.107]], "species": ["Ir", "Ir", "Ir", "Ir", "Ir", "Ir", "Ir", "Ir", "Si", "Si", "Si", "Si", "Si", "Si", "Ir", "Ir", "Ir", "Ir", "Ir", "Si", "Si", "Si", "Si", "Si", "Si", "Si", "Si", "Si", "Si", "Si", "Si", "Si", "Si", "Si", "Si", "Si", "Si", "Si", "Si", "Si", "Si", "Si", "Si", "Si", "Si", "Si", "Si", "Si", "Si", "Si", "Si", "Si", "Si", "Si", "Si", "Si", "Si", "Si", "Si", "Si", "Si", "Si", "Si", "Si", "Si", "Si", "Si", "Si", "Si", "Si", "Si", "Si", "Si", "Si", "Si", "Si", "Si", "Si", "Si", "Si", "Si", "Si", "Si", "Si", "Si", "Ir", "Ir", "Ir", "Ir", "Ir", "Ir", "Ir", "Ir", "Ta", "Ta", "Ta", "Ta", "Ir", "Ir", "Ir", "Ir", "Ir", "Ir", "Ir", "Ir", "Ir", "Ir", "Ir", "Ir", "Ta", "Ta", "Ta", "Ta", "Ir", "Ir", "Ir", "Ir", "Ir", "Ir", "Ir", "Ir", "Ir", "Ir", "Ir", "Ir", "Ta", "Ta", "Ta", "Ta", "Ir", "Ir", "Ir", "Ir"], "cartesian_positions_angstrom": [[1.925, 5.906, -14.805], [5.763, 5.901, -14.797], [7.694, 0.145, -14.766], [1.93, 2.045, -14.76], [5.758, 2.052, -14.668], [3.84, 0.142, -14.594], [7.697, 4.007, -14.648], [3.834, 3.964, -14.597], [0.033, 2.018, -13.3], [3.81, 2.099, -13.124], [5.818, 7.635, -13.086], [1.874, 7.627, -13.078], [5.746, 4.283, -12.959], [1.966, 4.358, -12.93], [7.69, 6.162, -12.687], [3.873, 5.832, -12.599], [0.023, 3.695, -11.685], [5.687, 1.649, -11.364], [2.012, 1.624, -11.338], [3.856, 0.102, -11.326], [7.687, 0.12, -11.026], [3.851, 5.28, -10.294], [3.849, 2.878, -10.251], [7.691, 5.626, -10.182], [7.702, 2.338, -9.846], [1.965, 5.751, -8.901], [5.731, 5.747, -8.896], [5.607, 1.928, -8.826], [2.102, 1.926, -8.812], [5.732, 7.665, -7.512], [1.967, 7.662, -7.507], [1.932, 3.88, -7.471], [5.763, 3.876, -7.47], [3.847, 3.85, -6.109], [3.85, -0.008, -6.109], [0.002, 3.841, -6.12], [0.001, 0.006, -6.163], [3.846, 5.77, -4.76], [3.846, 1.923, -4.76], [0.0, 5.77, -4.76], [0.0, 1.923, -4.76], [5.77, 1.923, -3.4], [5.77, 5.77, -3.4], [1.923, 1.923, -3.4], [1.923, 5.77, -3.4], [5.77, 3.846, -2.04], [5.77, 7.693, -2.04], [1.923, 3.846, -2.04], [1.923, 7.693, -2.04], [0.0, 0.0, -0.68], [0.0, 3.846, -0.68], [3.846, 0.0, -0.68], [3.846, 3.846, -0.68], [0.0, 1.923, 0.68], [0.0, 5.77, 0.68], [3.846, 1.923, 0.68], [3.846, 5.77, 0.68], [1.923, 5.77, 2.04], [1.923, 1.923, 2.04], [5.77, 5.77, 2.04], [5.77, 1.923, 2.04], [1.923, 7.693, 3.4], [1.923, 3.846, 3.4], [5.77, 7.693, 3.4], [5.77, 3.846, 3.4], [3.846, 3.846, 4.76], [3.846, 0.0, 4.76], [0.0, 3.846, 4.76], [0.0, 0.0, 4.76], [3.846, 5.77, 6.13], [3.846, 1.923, 6.13], [7.692, 5.77, 6.13], [7.692, 1.923, 6.13], [5.769, 1.923, 7.493], [1.923, 5.77, 7.493], [5.769, 5.77, 7.494], [1.923, 1.924, 7.493], [5.768, 7.694, 8.831], [1.922, 3.847, 8.831], [1.921, 7.694, 8.83], [5.768, 3.847, 8.83], [7.691, -0.005, 10.17], [3.844, -0.005, 10.169], [3.845, 3.841, 10.169], [7.691, 3.842, 10.169], [1.922, 7.689, 11.577], [5.768, 3.842, 11.575], [1.921, 3.843, 11.575], [5.767, 7.689, 11.576], [3.844, 1.919, 11.63], [7.691, 1.919, 11.629], [3.844, 5.766, 11.629], [7.691, 5.766, 11.629], [5.768, 1.92, 13.438], [1.921, 5.765, 13.438], [1.92, 1.92, 13.438], [5.768, 5.765, 13.438], [7.69, -0.004, 13.576], [3.845, -0.004, 13.576], [7.691, 3.842, 13.575], [3.844, 3.842, 13.575], [1.921, 7.69, 15.52], [1.921, 3.843, 15.524], [5.767, 7.69, 15.521], [5.767, 3.843, 15.523], [3.844, 5.766, 15.525], [3.845, 1.918, 15.526], [7.69, 5.768, 15.527], [7.69, 1.919, 15.529], [1.921, 5.764, 17.447], [1.92, 1.921, 17.449], [5.768, 5.765, 17.448], [5.768, 1.92, 17.45], [3.844, -0.001, 17.486], [3.845, 3.844, 17.491], [7.691, -0.003, 17.489], [7.69, 3.845, 17.493], [1.92, 7.684, 19.455], [1.921, 3.843, 19.461], [5.768, 7.684, 19.448], [5.767, 3.843, 19.464], [3.842, 5.769, 19.443], [3.842, 1.916, 19.453], [7.692, 5.765, 19.457], [7.692, 1.913, 19.444], [1.923, 5.765, 21.412], [1.912, 1.926, 21.389], [5.766, 5.767, 21.405], [5.776, 1.925, 21.382], [3.844, -0.024, 21.392], [3.836, 3.845, 21.407], [7.69, -0.004, 21.412], [7.701, 3.84, 21.428]]}}], "notes_on_the_results": {"notes": ["the chemical potentials given are in the middle of the range that the two crystals allow; the search could add or remove atoms at those, as if from a reservoir, and the interface energy includes what that gained; had the two crystals been their only source, with pure elements left over, the same cells would give about 0.9 J/m², or less if those elements reacted in turn", "in its cell the two crystals have mixed, so the interface isn't abrupt: the barrier there is that of the mixed layer found, and not of the contact's own crystal and face, and the interface energy includes the heat of that reaction, as far as this thin cell and short search let it go"]}, "run_times": ["structure search with the learned potential PET-MAD, 3 runs (128 to 150 atoms): 818 to 1,123 s each on 16 vCPUs (AMD EPYC).", "r²SCAN relaxation in our DFT code (133 atoms): 114 s on 16 vCPUs (AMD EPYC).", "r²SCAN single point in our DFT code (133 atoms): 404 s on 16 vCPUs (AMD EPYC)."]}